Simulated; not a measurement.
{"formula": "HgCdTe2", "space_group": "Pbcn", "property": "relaxed structure and formation energy", "method": {"name": "r²SCAN+rVV10", "program": "dft", "known_error": "On layered crystals in our tests, it missed measured formation enthalpies by 0.08 eV per atom and volumes by 1.9% on average. Its competing phases and elements may have used any of our builds. Put on one zero, their energies agreed within 0.13 meV per atom in nine of ten, but about one magnetic run in fifty ended in another state."}, "notes": ["The values with spin–orbit coupling rest on a further run, with no atom moved. All the others leave it out.", "The hull is built from a list of measured and predicted phases of these elements, in the same method. Most of those were relaxed by a learned potential and then loosely by DFT, which in a few left the potential's cell as it was.", "The formation energy is relative to solid Hg, hcp Cd and trigonal Te.", "Without spin–orbit coupling, a narrow gap in r²SCAN+rVV10 of a compound of Sb, Te, Hg or Tl can be too wide as well as too narrow.", "With spin–orbit coupling a gap in r²SCAN+rVV10 is usually too narrow, so it needn't be nearer the real one than the gap without."], "caution": "Some of these results are doubtful; see the notes after them.", "values": {"formation_energy_eV_per_atom": -0.31, "energy_above_hull_meV_per_atom": 29, "cohesive_energy_eV_per_atom": 2.08, "band_gap_eV": 1.05, "gap_is_direct": true, "least_direct_gap_eV": 1.05, "density_g_per_cm3": 7.12, "volume_Å3_per_atom": 33.11, "magnetic_order": "none", "formation_energy_with_spin_orbit_eV_per_atom": -0.309, "band_gap_with_spin_orbit_eV": 0.82, "least_direct_gap_with_spin_orbit_eV": 0.82, "dimensions_of_bonding": 2, "is_polar": false, "nearest_neighbours_Å": {"Hg–Te": 2.66, "Cd–Te": 2.86}, "neighbours": {"Hg": "4 Te (2 at 2.66 and 2 at 3.56 Å, the nearest two 168° apart) [HgTe₄, with angles of 78, 90, 100 and 168°; 2 more Te at 4.17 Å]", "Cd": "4 Te (2 at 2.86 and 2 at 2.88 Å) [CdTe₄ tetrahedron, angles 103 to 111°]", "Te": "2 Hg at 2.66 and 3.56 Å and 2 Cd at 2.86 and 2.88 Å"}, "shortest_distances_of_other_pairs_Å": {"Hg–Cd": 3.73}, "lowest_mixture_of_other_formulas": [{"formula": "CdTe", "space_group": "F-43m", "share_of_atoms": 0.5, "formation_energy_eV_per_atom": -0.517, "structure_is_from": "the Materials Project"}, {"formula": "HgTe", "space_group": "F-43m", "share_of_atoms": 0.5, "formation_energy_eV_per_atom": -0.161, "structure_is_from": "the Materials Project"}], "energy_above_that_mixture_meV_per_atom": 29}, "structure": {"cell": {"a": 6.35, "b": 12.985, "c": 6.426}, "sites": [["Hg", "4c", 0, 0.0954, 0.25], ["Cd", "4c", 0, 0.7462, 0.25], ["Te", "8d", 0.2117, 0.3828, 0.0476]], "relaxed_in": "r²SCAN+rVV10", "before_relaxation": {"source": "a calculated one from the Alexandria database", "space_group": "P2_1/c", "cell": {"a": 6.44, "b": 6.532, "c": 14.841, "beta": 114.18}, "sites": [["Hg", "4e", 0.1083, 0.2463, 0.0951], ["Cd", "4e", 0.2523, 0.7438, 0.252], ["Te", "4e", 0.1595, 0.0374, 0.3796], ["Te", "4e", 0.4175, 0.5508, 0.621]]}}, "notes_on_the_results": {"notes": ["DFT reaches this structure both by itself and after a learned potential has taken the relaxation's first steps. No distortion of lower symmetry was looked for, except any that an order of spins or orbitals brings, so the crystal may be unstable against one.", "The crystal's relaxation began in space group P2_1/c with 16 atoms in the primitive cell, and ended within 0.03 Å of the higher symmetry of space group Pbcn.", "Through its 4 Te, Hg shares edges with 2 Hg and 1 Cd, and corners with 6 Cd. Through its 4 Te, Cd shares an edge with 1 Hg, and corners with 6 Hg and 4 Cd (Cd–Te–Cd 104°).", "The strongest bonds, judged by their lengths, form layers, and the shortest contact between those is Hg–Te at 3.56 Å.", "Another structure of this formula, one from the Materials Project in space group R3m, lies 25 meV per atom below the crystal. That structure has a formation energy of −0.335 eV per atom and 34.7 Å³ per atom, and is listed with 4 atoms in its primitive cell. On its own mesh of k-points, that structure's gap is 0.2 eV in r²SCAN+rVV10 (a full calculation, which looks between those k-points, may find it up to 1 eV narrower, or closed).", "No moments survive from a start with parallel spins.", "The band gap is direct, at Γ.", "Its band edges weren't searched for again with spin–orbit coupling, so its gap with that may be too wide."]}, "run_times": {"relaxation_and_ground_state": ["The learned potential PET-MAD, first guess at the structure, which DFT may not use (16 atoms): 12 s on 4 vCPUs (AMD EPYC).", "r²SCAN+rVV10 single point, 2 runs (16 atoms): 14 s (12 k-points) and 61 s (18 k-points, spin-polarised) on 4 vCPUs (AMD EPYC).", "r²SCAN+rVV10 single point (16 atoms, 18 k-points, spin-polarised): 11 s on 16 vCPUs (AMD EPYC).", "r²SCAN+rVV10 relaxation, 4 runs (16 atoms): from 8 s (18 k-points, 2 steps) to 27 s (64 k-points, 5 steps) on 16 vCPUs (AMD EPYC), summing to 64 s.", "r²SCAN+rVV10 single point with band energies, 3 runs (16 atoms, 18 k-points): from 10 s (bands at 15 k-points) to 17 s (bands at 57 k-points) on 16 vCPUs (AMD EPYC), summing to 38 s.", "r²SCAN+rVV10 single point with band energies (16 atoms, 18 k-points, bands at 10 k-points): 57 s on 4 vCPUs (AMD EPYC).", "r²SCAN+rVV10+SOC single point with band energies (16 atoms, 12 k-points, bands at 12 k-points): 27 s on 16 vCPUs (AMD EPYC).", "Together these used 47 vCPU-minutes."]}}